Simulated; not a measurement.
{"formula": "Cu3CdTi4O12", "space_group": "Im-3", "property": "formation and cohesive energy", "units": {"formation energy": "eV per atom", "cohesive energy": "eV per atom"}, "notes": ["The measured volume is a single paper's, mostly at room temperature, and other papers' can differ from it by 1 or 2%.", "These energies are for 0 K, without zero-point motion, and without spin–orbit coupling unless their method names it.", "The starting structure is a measured one from the Crystallography Open Database, with 20 atoms in the primitive cell.", "Each ground state has the lowest of a few collinear magnetic orders, which needn't be the real crystal's.", "A method without structure_from relaxed the crystal itself. Its time sums all of its runs on this crystal, with any search of magnetic orders. A method with structure_from starts from that ground state, whose runs its time leaves out, and so does one with relaxed_again_from, which then relaxes the crystal by its own method. Runs on elements and free atoms, which many crystals share, are mostly left out too. Machines differ, so like runs' times can differ severalfold. K-points are counted before symmetry."], "calculated": {"the local density approximation": [{"method": "LDA", "program": "dft", "notes": ["Its PAW files were made for PBE, and in tests two programs' LDA formation energies typically differed by 0.01 eV per atom, and by 0.02 in oxides."], "values": {"formation energy": -2.364}, "volume_above_measured_percent": -4.0, "magnetic_order": "antiferromagnetic", "vCPU_hours": 0.66, "longest_run": "LDA single point (40 atoms, 54 k-points, spin-polarised, light settings): 36 s on 4 vCPUs (Intel Xeon)"}], "GGAs": [{"method": "BLYP", "program": "dft", "values": {"formation energy": -2.14}, "volume_above_measured_percent": 5.6, "magnetic_order": "antiferromagnetic", "vCPU_hours": 0.79, "longest_run": "BLYP single point (40 atoms, 54 k-points, spin-polarised, light settings): 38 s on 4 vCPUs (Intel Xeon)"}, {"method": "PBE", "program": "dft", "values": {"formation energy": -2.039}, "volume_above_measured_percent": 2.6, "magnetic_order": "antiferromagnetic", "vCPU_hours": 1.3, "longest_run": "PBE single point with band energies (40 atoms, 256 k-points, bands at 34 k-points, spin-polarised): 1.8 min on 16 vCPUs (Intel Xeon)"}, {"method": "PBEsol", "program": "dft", "values": {"formation energy": -2.122}, "volume_above_measured_percent": -1.1, "magnetic_order": "antiferromagnetic", "vCPU_hours": 0.91, "longest_run": "PBEsol single point with band energies (40 atoms, 256 k-points, bands at 7 k-points, spin-polarised): 40 s on 16 vCPUs (AMD EPYC)"}, {"method": "revPBE", "program": "dft", "values": {"formation energy": -1.888}, "volume_above_measured_percent": 4.6, "magnetic_order": "antiferromagnetic", "vCPU_hours": 0.61, "longest_run": "revPBE single point (40 atoms, 32 k-points, spin-polarised, light settings): 65 s on 4 vCPUs (Intel Xeon)"}, {"method": "RPBE", "program": "dft", "values": {"formation energy": -1.876}, "volume_above_measured_percent": 5.3, "magnetic_order": "antiferromagnetic", "vCPU_hours": 0.76, "longest_run": "RPBE single point (40 atoms, 32 k-points, spin-polarised, light settings): 57 s on 4 vCPUs (Intel Xeon)"}], "GGAs with dispersion forces": [{"method": "PBE+D3", "program": "dft", "values": {"formation energy": -2.071}, "volume_above_measured_percent": 0.5, "magnetic_order": "antiferromagnetic", "vCPU_hours": 1.0, "longest_run": "PBE+D3 single point with band energies (40 atoms, 256 k-points, bands at 32 k-points, spin-polarised): 78 s on 16 vCPUs (Intel Xeon)"}, {"method": "revPBE+D3", "program": "dft", "values": {"formation energy": -1.959}, "volume_above_measured_percent": 0.5, "magnetic_order": "antiferromagnetic", "vCPU_hours": 0.65, "longest_run": "revPBE+D3 single point (40 atoms, 32 k-points, spin-polarised, light settings): 50 s on 4 vCPUs (Intel Xeon)"}], "meta-GGAs": [{"method": "r²SCAN", "program": "dft", "values": {"formation energy": -2.333, "cohesive energy": 5.61}, "volume_above_measured_percent": -0.2, "magnetic_order": "antiferromagnetic", "vCPU_hours": 0.56, "longest_run": "r²SCAN single point (40 atoms, 32 k-points, spin-polarised, light settings): 40 s on 4 vCPUs (Intel Xeon)", "notes_on_the_results": {"notes": ["Its formation energy is from fcc Cu (space group Fm-3m), hcp Cd (space group P6_3/mmc), ω-Ti (space group P6/mmm, lower in r²SCAN than its usual form) and O₂ molecules."]}}, {"method": "r²SCAN+D3", "program": "dft", "values": {"formation energy": -2.35}, "volume_above_measured_percent": -1.1, "magnetic_order": "antiferromagnetic", "vCPU_hours": 0.47, "longest_run": "r²SCAN+D3 single point (20 atoms, 6×6×6 k-mesh, spin-polarised): 34 s on 4 vCPUs (Intel Xeon)"}, {"method": "r²SCAN+D4", "program": "dft", "values": {"formation energy": -2.381}, "volume_above_measured_percent": -0.9, "magnetic_order": "antiferromagnetic", "vCPU_hours": 0.49, "longest_run": "r²SCAN+D4 single point (40 atoms, 32 k-points, spin-polarised, light settings): 35 s on 4 vCPUs (Intel Xeon)"}, {"method": "r²SCAN+rVV10", "program": "dft", "values": {"formation energy": -2.392, "cohesive energy": 5.77}, "volume_above_measured_percent": -0.9, "magnetic_order": "antiferromagnetic", "vCPU_hours": 0.54, "longest_run": "r²SCAN+rVV10 single point with band energies (40 atoms, 108 k-points, bands at 10 k-points, spin-polarised): 33 s on 16 vCPUs (AMD EPYC)", "notes_on_the_results": {"notes": ["Its formation energy is from fcc Cu (space group Fm-3m), hcp Cd (space group P6_3/mmc), ω-Ti (space group P6/mmm, lower in r²SCAN+rVV10 than its usual form) and O₂ molecules."]}}], "functionals with a Hubbard U": [{"method": "r²SCAN+U", "program": "dft", "is_fitted_to_such_measurements": true, "notes": ["The reference energies of O₂, F₂, Cl₂ and each metal with a U, and most values of U, were fitted to measured formation enthalpies, which may have included this crystal's."], "values": {"formation energy": -2.344}, "volume_above_measured_percent": 0.3, "magnetic_order": "antiferromagnetic", "vCPU_hours": 0.8, "longest_run": "r²SCAN+U single point with band energies (40 atoms, 108 k-points, bands at 17 k-points, spin-polarised): 58 s on 16 vCPUs (Intel Xeon)"}], "hybrid functionals": [{"method": "B3LYP", "program": "dft", "values": {}, "volume_above_measured_percent": 1.9, "magnetic_order": "antiferromagnetic", "vCPU_hours": 6.3, "longest_run": "B3LYP relaxation (40 atoms, 16 k-points, spin-polarised, 5 steps): 3.2 min on 32 vCPUs (AMD EPYC)"}, {"method": "HSE06", "program": "dft", "values": {"formation energy": -2.22}, "volume_above_measured_percent": -0.7, "magnetic_order": "antiferromagnetic", "vCPU_hours": 5.7, "longest_run": "HSE06 single point (40 atoms, 16 k-points, spin-polarised): 2.3 min on 32 vCPUs (AMD EPYC)", "notes_on_the_results": {"notes": ["Its formation energy is from fcc Cu (space group Fm-3m), hcp Cd (space group P6_3/mmc), ω-Ti (space group P6/mmm, ferrimagnetic in the lowest state that our search found in HSE06, unlike the real metal; HSE06 puts this form 38 meV per atom lower than hcp Ti) and O₂ molecules."]}}, {"method": "HSE06+D3", "program": "dft", "values": {"formation energy": -2.229}, "volume_above_measured_percent": -2.9, "magnetic_order": "antiferromagnetic", "vCPU_hours": 6.0, "longest_run": "HSE06+D3 relaxation (40 atoms, 16 k-points, spin-polarised, 5 steps): 3.5 min on 32 vCPUs (Intel Xeon)", "notes_on_the_results": {"notes": ["Its formation energy is from fcc Cu (space group Fm-3m), hcp Cd (space group P6_3/mmc), ω-Ti (space group P6/mmm, ferrimagnetic in the lowest state that our search found in HSE06+D3, unlike the real metal; HSE06+D3 puts this form 37 meV per atom lower than hcp Ti) and O₂ molecules."]}}, {"method": "HSEsol", "program": "dft", "values": {"formation energy": -2.301}, "volume_above_measured_percent": -3.1, "magnetic_order": "antiferromagnetic", "vCPU_hours": 10.0, "longest_run": "HSEsol relaxation (40 atoms, 16 k-points, spin-polarised, 4 steps): 4.5 min on 32 vCPUs (AMD EPYC)", "notes_on_the_results": {"notes": ["Its formation energy is from fcc Cu (space group Fm-3m), hcp Cd (space group P6_3/mmc), ω-Ti (space group P6/mmm, ferrimagnetic in the lowest state that our search found in HSEsol, unlike the real metal; HSEsol puts this form 27 meV per atom lower than hcp Ti) and O₂ molecules."]}}, {"method": "PBE0", "program": "dft", "values": {}, "volume_above_measured_percent": -0.8, "magnetic_order": "antiferromagnetic", "vCPU_hours": 6.7, "longest_run": "PBE0 relaxation (40 atoms, 16 k-points, spin-polarised, 5 steps): 4.8 min on 32 vCPUs (Intel Xeon)"}, {"method": "r²SCAN0", "program": "dft", "values": {}, "volume_above_measured_percent": -2.1, "magnetic_order": "antiferromagnetic", "vCPU_hours": 6.0, "longest_run": "r²SCAN0 single point (40 atoms, 16 k-points, spin-polarised): 4.3 min on 32 vCPUs (Intel Xeon)"}, {"method": "r²SCANh", "program": "dft", "values": {}, "volume_above_measured_percent": -1.1, "magnetic_order": "antiferromagnetic", "vCPU_hours": 5.7, "longest_run": "r²SCANh single point (40 atoms, 16 k-points, spin-polarised): 3.5 min on 32 vCPUs (Intel Xeon)"}]}, "notes_on_the_results": {"notes": ["The ground states with a U are in r²SCAN+U (U = 3 eV on Cu and 1.4 eV on Ti)."]}}